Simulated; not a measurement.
{"formula": "FeCo3", "space_group": "P-1", "property": "electric field gradients and quadrupole couplings", "method": {"name": "r²SCAN", "program": "dft", "known_error": "In our tests on 74 crystals, none a known magnet or with a U, 83 quadrupole couplings lay typically 10% from the measured ones, but small ones can be far off, and in four salts with nearly degenerate d orbitals Fe's Mössbauer splittings were mostly 1.6 to 3 times too large."}, "notes": ["The gradients are for atoms at rest. Vzz is the tensor's principal value of largest size. A coupling is the size of eQVzz/h, for the isotope's tabulated quadrupole moment Q (Stone, IAEA, INDC(NDS)-0833, 2021). A site's number counts its element's sites in the structure's order.", "The gradients are those of the magnetic state, whose order, uneven filling of the orbitals or slight distortion can give a site a gradient or an asymmetry that the structure's symmetry forbids. Where it makes a site's atoms differ, the largest is given. An NQR line leaves out the hyperfine field of that order, which would split it.", "The remaining notes are on the crystal's structure and ground state.", "r²SCAN puts the magnetic metals Cr, Fe and Co too low in energy beside many of their compounds, so one that has been made can seem unstable, most of all where that element is among its competing phases.", "r²SCAN can give a metal moments that are too large, or that the real one lacks, and can choose the wrong order."], "caution": "Some of these results are doubtful; see the notes after them.", "structure": {"cell": {"a": 4.669, "b": 4.673, "c": 4.674, "alpha": 117.03, "beta": 95.06, "gamma": 95.4}, "sites": [["Fe", "2i", 0.1276, 0.3115, 0.0639], ["Co", "2i", 0.1263, 0.8129, 0.5628], ["Co", "2i", 0.3743, 0.9406, 0.1884], ["Co", "2i", 0.3746, 0.4369, 0.6892]], "relaxed_in": "r²SCAN", "starting_structure": "a calculated one from the Alexandria database"}, "values": {"sites": {"Fe": {"Vzz_1e21_V_per_m2": 0.93, "asymmetry": 0.96}, "Co1": {"Vzz_1e21_V_per_m2": -1.38, "asymmetry": 0.96, "Vzz_axis": "at 51° to its shortest bond (to Co)", "isotope": "59Co", "quadrupole_coupling_size_MHz": 14.0, "highest_NQR_line_MHz": 2.7}, "Co2": {"Vzz_1e21_V_per_m2": 1.09, "asymmetry": 0.65, "Vzz_axis": "at 83° to its shortest bond (to Fe)", "isotope": "59Co", "quadrupole_coupling_size_MHz": 11.0, "highest_NQR_line_MHz": 2.26}, "Co3": {"Vzz_1e21_V_per_m2": -1.26, "asymmetry": 0.99, "isotope": "59Co", "quadrupole_coupling_size_MHz": 12.8, "highest_NQR_line_MHz": 2.46}}}, "ground_state": {"method": "r²SCAN", "program": "dft", "energy_above_hull_meV_per_atom": 22, "magnetic_order": "ferromagnetic"}, "notes_on_the_results": {"notes": ["By Löwdin's projections, Co1's d orbitals hold 7.74 electrons, and dxy + dx²−y² − (dxz + dyz)/2 − dz² is −0.05, with z along the axis of Vzz; Co2's d orbitals hold 7.72 electrons, and dxy + dx²−y² − (dxz + dyz)/2 − dz² is +0.04, with z along the axis of Vzz; Co3's d orbitals hold 7.73 electrons, and dxy + dx²−y² − (dxz + dyz)/2 − dz² is −0.05, with z along the axis of Vzz. These counts move charge from anions to cations, so they compare only between sites with like neighbours, and to about 0.03 electron. A positive imbalance makes Vzz more positive, but uneven p orbitals, which aren't counted, often outweigh it.", "At Fe, a coarser mesh of k-points may change the gradient by up to a quarter, or by 0.04 × 10²¹ V/m² where it is small.", "Where the asymmetry is near 1, Vzz's sign and axis say little."]}, "run_times": {"this_property": ["r²SCAN single point with electric field gradients, 2 runs (8 atoms, spin-polarised): 3.4 min (2,184 k-points) and 10 min (5,100 k-points) on 16 vCPUs (AMD EPYC).", "r²SCAN single point (8 atoms, 1,080 k-points, spin-polarised): 2.1 min on 16 vCPUs (AMD EPYC).", "Together these used 4.1 vCPU-hours."]}}